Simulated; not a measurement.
{"formula": "TiPd3Cu", "space_group": "Cmcm", "property": "optical response and colour of a metal", "method": {"name": "r²SCAN", "program": "dft", "known_error": "In our tests on 21 metals, its reflectance near 633 nm missed the measured one by 4 percentage points in the median, but by 19 to 28 in copper, TiN and AuAl₂, and in an earlier test by 38 in VN."}, "notes": ["The spectrum is that of independent particles, without local fields or spin–orbit coupling. The free electrons' damping isn't calculated, but taken as 0.1 eV. The transitions between bands are smeared by 0.1 eV, and their lifetimes, which would smooth peaks and dips, are left out.", "A reflectance is a flat surface's at normal incidence, and the colour is that of its mirror reflection in daylight. They and ε are means over polarisations. The film is free-standing and has that mean ε, and the sunlight is AM1.5G. The sphere is far smaller than the wavelength, and a value for a range is a mean over photon energy.", "r²SCAN puts the filled d bands of Cu too high, so any transitions from them begin too low, in a true metal by some tenths of an eV.", "The lowest plasmon is taken as the first energy at which ε₁ rises through zero with an ε₂ under 2, or under 5 if that zero is sharp. The strongest peak of energy loss can lie far higher. Over 8 eV ε₁ often grazes zero, so the plasmon can be many eV wide, and another zero could have counted. Its energy hasn't been tested against measurement."], "structure": {"cell": {"a": 3.95, "b": 18.532, "c": 3.891}, "sites": [["Ti", "4c", 0, 0.1502, 0.25], ["Pd", "4c", 0, 0.5551, 0.25], ["Pd", "4c", 0, 0.7499, 0.25], ["Pd", "4c", 0, 0.9424, 0.25], ["Cu", "4c", 0, 0.3497, 0.25]], "relaxed_in": "r²SCAN", "starting_structure": "a calculated one from the Alexandria database"}, "values": {"unscreened_plasma_energy_of_free_electrons_eV": 3.8, "least_unscreened_plasma_energy_over_polarisations_eV": 2.96, "polarisation_of_plasmon_and_onset": "along c", "lowest_plasmon_eV": 9.08, "interband_onset_eV": null, "reflectance_percent": {"450 nm": 61, "550 nm": 60, "633 nm": 59, "650 nm": 60}, "permittivity_at_633_nm": {"ε1": 4.3, "ε2": 31}, "interband_ε2": {"0.5 eV": 61, "0.75 eV": 31, "1 eV": 33, "1.25 eV": 33, "1.5 eV": 35, "2 eV": 30, "3 eV": 24, "5 eV": 6.5}, "colour_CIELAB": {"L*": 82, "a*": 0, "b*": -1, "C*": 1}, "sunlight_absorbed_by_an_opaque_piece_percent": 40, "daylight_through_a_10_nm_film_percent": 13, "width_of_hyperbolic_range_eV": 0.0, "absorption_of_a_small_sphere_in_water_um2_per_um3": {"400 to 700 nm": 9.1, "700 to 1350 nm": 3.5}, "mean_interband_ε2_from_800_to_2500_nm": 35}, "ground_state": {"method": "r²SCAN", "program": "dft", "energy_above_hull_meV_per_atom": 31, "magnetic_order": "none"}, "notes_on_the_results": {"notes": ["The free electrons' plasma energy is 3.80 eV (4.1 along a, 3.0 along b and 4.2 along c). The plasmon is given for light polarised along c, where the crystal conducts best. That polarisation's ε₁ first rises through zero at 0.62 eV, but with an ε₂ of 29 that is too damped to count as a plasmon. The lowest zero that is sharp, or has little loss, is the plasmon at 9.08 eV.", "For light polarised along c, the ε₂ of the transitions between bands is already over 1 at 0.3 eV, the lowest energy that is looked at, so no onset is given. A clear window, in which it stays under 1 just above the plasmon, is looked for only where the plasmon lies under 5 eV.", "At 633 nm, by axis, ε is −0.31 + 29i along a, 15 + 31i along b and −2.1 + 33i along c. Depending on the polarisation, it reflects 60% along a, 56% along b and 62% along c, a contrast of 6 points.", "The absorption of a small sphere of it in water has no strong, clear peak between 0.5 and 5 eV, but rises to 81 μm² per μm³ by 5 eV. The sphere's plasmon needs ε₁ near −3.5 and a small ε₂.", "From 1.75 eV to 2.51 eV, ε₁ is negative for one polarisation and positive for another, and that is the widest of several such stretches. But to count as hyperbolic it has to be larger in size than ε₂ in both, and no such range is 0.05 eV wide. Within that stretch it comes nearest at 2.36 eV, where ε is −1.4 + 26i along a, 8.5 + 40i along b and −5.4 + 27i along c."]}, "run_times": {"this_property": ["r²SCAN single point with independent-particle optics (10 atoms, 432 k-points, 216-point k-mesh for the optics, 171 bands, k·p interpolation between the k-points): 3.9 min on 4 vCPUs (Intel Xeon)."]}}